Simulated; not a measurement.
{"formula": "Sr3MgTa2O9", "space_group": "P-3m1", "property": "vacancy", "of": {"defect": "Mg vacancy", "charge": 0}, "method": {"name": "r²SCAN supercell, relaxed in a fixed cell", "program": "dft", "known_error": "In 25 pure metals the vacancy's energy was 0.3 eV from the measured one on average and up to 1.1 eV off, and five vacancies other than O's in compounds with a gap were 0.2 to 1.1 eV too low; no alloy or metallic compound was checked, and of magnetic compounds only two oxides, whose O vacancies were 0.3 and 0.9 eV too high."}, "notes": ["Only the neutral defect was calculated, though in a crystal with a gap a charged one may cost less.", "The values leave out spin–orbit coupling.", "The remaining notes are on the crystal's structure and ground state.", "A real form can lie above another if it is made at high pressure or temperature. DFT can also misrank two forms, as r²SCAN puts rutile above anatase, and hcp Co above bcc.", "In a wide-gap oxide of Ti, V, Nb, Ta, Mo or W, the gap in r²SCAN is typically 0 to 15% below the measured edge of absorption, by our tests."], "values": {"formation_energy_with_its_atom_put_in_its_element_eV": null, "element_as": null, "change_of_net_moment_muB": null}, "structure": {"cell": {"a": 5.656, "c": 6.954}, "sites": [["Sr", "1a", 0, 0, 0], ["Sr", "2d", "1/3", "2/3", 0.3376], ["Mg", "1b", 0, 0, 0.5], ["Ta", "2d", "1/3", "2/3", 0.8209], ["O", "3e", 0.5, 0, 0], ["O", "6i", 0.1692, 0.8308, 0.672]], "relaxed_in": "r²SCAN", "starting_structure": "a calculated one from the Materials Project"}, "ground_state": {"method": "r²SCAN", "program": "dft", "energy_above_hull_meV_per_atom": 10, "magnetic_order": "none"}, "notes_on_the_results": {"notes": ["Its energy isn't settled. The crystal itself has a lower form, into which the defect lets it relax. With the atom put back, the supercell of 120 atoms relaxes to 12 meV per atom under the crystal, or 1.38 eV in all. There O has moved furthest, by 0.31 Å, and to within 0.1 Å the space group is P2_1/c. In a supercell of 120 atoms that repeats every 11.3 Å, the calculation gave 10.63 eV for the vacancy, against hcp Mg (space group P6_3/mmc). The vacancy is set against the supercell relaxed without it, which lies 1.38 eV under the undistorted crystal. A lone vacancy's energy in this crystal may be very different, so nothing here counts as a value. A learned potential (PET-OMat) finds the crystal itself ready to distort, as DFT does, so DFT started from the undistorted crystal. There was no general search for other minima, and one may be lower. Two further starting structures for DFT had a new bond between two of the vacancy's anions. One of those gave the lowest form. Its lead over the other forms may include the crystal's own gain.", "The remaining notes are on the crystal's structure and ground state.", "The crystal lies 10 meV per atom above another structure of this formula, one from our own calculations in space group P-3c1."]}, "run_times": {"this_property": ["The learned potential PET-OMat, relaxations of a supercell with a vacancy (119 atoms, 1 defect position): 98 s on 16 vCPUs (Intel Xeon).", "r²SCAN relaxation in a fixed cell, 4 runs (9 k-points): from 41 s (119 atoms, 7 steps) to 3.0 min (119 atoms, 12 steps) on 16 vCPUs (AMD EPYC), summing to 8.0 min.", "r²SCAN single point, 9 runs: from 81 s (119 atoms, 9 k-points, spin-polarised) to 1.9 min (120 atoms, 18 k-points) on 16 vCPUs (AMD EPYC), summing to 15 min.", "r²SCAN single point, 2 runs (15 atoms): 6 s (72 k-points) and 7 s (144 k-points) on 4 vCPUs (AMD EPYC).", "Together these used 6.5 vCPU-hours.", "Its runs, timed or not, include those on the perfect crystal, but not any shared ones behind its element's energy."]}}